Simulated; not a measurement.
{"formula": "C7H5N5", "space_group": "P2_1/m", "property": "effective masses", "method": {"name": "r²SCAN+rVV10 without spin–orbit coupling or phonons, as the bare bands' conductivity masses, averaged over each edge's carriers at 300 K", "program": "The DFT code and BoltzTraP2 26.3.1", "known_error": "We have no test on crystals of molecules or on bands as narrow as its electrons', whose masses depend strongly on the functional, and whose real carriers often hop as small polarons."}, "notes": ["A carrier's mass is the harmonic mean over directions.", "The distance to the next band is the least at one k-point, among the states within 0.1 eV of the edge.", "Coordinates of k are in the reciprocal axes of the conventional cell.", "The remaining notes are on the crystal's structure and ground state.", "In a crystal of molecules, the gap in r²SCAN+rVV10 was typically 35 to 45% narrower than by G₀W₀ in our tests."], "structure": {"cell": {"a": 6.898, "b": 6.096, "c": 8.152, "beta": 95.74}, "sites": [["C", "2e", 0.0002, 0.25, 0.1324], ["C", "2e", 0.4415, 0.25, 0.5701], ["C", "2e", 0.4332, 0.25, 0.8668], ["C", "2e", 0.544, 0.25, 0.7293], ["C", "2e", 0.7032, 0.25, 0.0447], ["C", "2e", 0.7459, 0.25, 0.7523], ["C", "2e", 0.8825, 0.25, 0.6241], ["H", "2e", 0.1328, 0.25, 0.2157], ["H", "2e", 0.2754, 0.25, 0.8462], ["H", "2e", 0.8056, 0.25, 0.5008], ["H", "4f", 0.0225, 0.6061, 0.3606], ["N", "2e", 0.0087, 0.25, 0.9703], ["N", "2e", 0.3468, 0.25, 0.4447], ["N", "2e", 0.509, 0.25, 0.0213], ["N", "2e", 0.8183, 0.25, 0.9127], ["N", "2e", 0.8204, 0.25, 0.1845]], "relaxed_in": "r²SCAN+rVV10", "starting_structure": "a measured one from the Crystallography Open Database"}, "values": {"electron_mass_mₑ": 6.8, "electron_masses_by_direction_mₑ": {"at 15° from the normal to the bc plane": 3.4, "at 15° from c": 11, "along b": 17}, "electron_density_of_states_mass_mₑ": 8.7, "effective_density_of_conduction_states_at_300_K_per_cm3": 6.5e+20, "conduction_bottom_at": "near k = (0, 0.27, 0)", "distance_to_the_next_conduction_band_eV": 0.0, "hole_mass_mₑ": 2.8, "hole_masses_by_direction_mₑ": {"at 4° from the normal to the bc plane": 1.9, "along b": 2.5, "at 4° from c": 5.9}, "hole_density_of_states_mass_mₑ": 3.3, "effective_density_of_valence_states_at_300_K_per_cm3": 1.5e+20, "valence_top_at": "zone-boundary point k = (0.5, 0, −0.5)", "distance_to_the_next_valence_band_eV": 0.03}, "ground_state": {"method": "r²SCAN+rVV10", "program": "dft", "energy_above_hull_meV_per_atom": 272, "magnetic_order": "none"}, "notes_on_the_results": {"notes": ["The remaining notes are on the crystal's structure and ground state.", "Its volume ends 8% smaller than in the measured structure from which it began. The calculation leaves out thermal and zero-point expansion."]}, "run_times": {"this_property": ["r²SCAN+rVV10 single point with band energies, 6 runs (34 atoms, 36 k-points): from 6 s (bands at 1 k-point) to 15 s (bands at 320 k-points) on 16 vCPUs (AMD EPYC), summing to 62 s.", "BoltzTraP2, band interpolation and Boltzmann transport (34 atoms, 7 bands, 467 irreducible k-points): 5 s on 4 vCPUs (AMD EPYC).", "Together these used 17 vCPU-minutes."]}}